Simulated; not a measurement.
{"title": "A matched pair for the selective deposition of Mo: MoCp₂H₂, with SiMe₂(NMe₂)₂ as the inhibitor, on TiN(100) and on SiO₂", "precursor": "MoCp₂H₂ [bis(cyclopentadienyl)dihydridomolybdenum]", "inhibitor": "SiMe₂(NMe₂)₂ [bis(dimethylamino)dimethylsilane]", "co-reactant": "H₂ [hydrogen]", "series": ["Selective deposition: each precursor, after SiMe₂(NMe₂)₂ [bis(dimethylamino)dimethylsilane], on two surfaces. The first is bare TiN(100), and the second is amorphous SiO₂ with 4.1 OH per nm²", "Selective deposition: MoCp₂H₂ [bis(cyclopentadienyl)dihydridomolybdenum], after each inhibitor, on two surfaces. The first is bare TiN(100), and the second is amorphous SiO₂ with 4.1 OH per nm²"], "method": "Plane-wave PAW DFT, on periodic slabs. Learned potentials quenched any glass and proposed the poses and paths, and r²SCAN+rVV10 refined the lowest, so it gives the structures, bond lengths and charges. The other functionals' energies are single points on those structures, with hybrids only where the slab has a gap. A lower pose or path may exist, and only a few sorts of first reaction were searched. On a layer those were up to three sorts at what is left of the surface, and one attack on the inhibitor.", "known_errors": "Such calculations failed our test of whether they predict a measured selectivity. A kinetic rule, which we fixed beforehand, turned their energies into a call of growth on one surface, on the other, or with no selectivity. It was right for 22 of 50 published cases (44%), where always saying “no selectivity” is right for 25. Of the 25 selective cases it got 6 and had 3 backwards, and it called 9 of the other 25 selective. Where all the functionals agreed it was right for 19 of 38. On 24 further cases it got 11, as does that same guess. This tests the slabs, the energies and that rule together, and says nothing of any one energy's accuracy. The simpler comparisons of rates that are given here weren't tested themselves, and neither they nor the methods' agreement should be read as a forecast of whether or where a film grows. Each surface is one small, ideal patch, which is taken to stay as it is. A rate is that of the most reactive site that was found, however scarce, so a face with few such sites can seem as reactive as one with many. Steps, grain boundaries, dirt, later reactions, the precursor's decomposition in the gas and the growth of nuclei are left out, so a ratio of first steps' rates isn't a film's selectivity. This method's transition states missed our check against measurements: r²SCAN+rVV10 put 18 of 19, mostly of small molecules on silicon and metals, lower against the gas than experiments do, and was off by 0.38 eV on average (76% of their mean size, or 3.7 decades in a rate at 250 °C), and rev-vdW-DF2 by 0.30 eV (59%). A second check judged r²SCAN+rVV10's mean errors by pass marks that we fixed beforehand. Its measurements are mostly of small molecules, and its desorptions mostly of weakly bound ones, near 200 K. The 55 free-energy barriers to desorption from metals were 22% off, mostly too high, which passes, but is no better than guessing one value for all (rev-vdW-DF2 was 30% off, mostly too low, and misses). Without Au and Ag r²SCAN+rVV10's error is 32%, which would miss. The 31 on bare oxides and graphite were 18% off, which passes (rev-vdW-DF2 was 29% off, and misses). The 20 prefactors of desorption were 1.5 decades off, mostly too high, which only just passes, but is no better than guessing one value for all. The 16 free-energy barriers to a first reaction on metals were 26% off, mostly too low, which misses (rev-vdW-DF2 was 26% off, mostly too low, and misses). The 14 free-energy barriers to a layer's decomposition on metals were 51% off, mostly too high, which misses, and is no better than guessing one value for all (rev-vdW-DF2 was 50% off, and misses). The worst was four times too high, in a perfect layer that left its fragments no free site, and 3 more layers gave no value. The 10 chances that a precursor reacts at a collision were 4.2 decades off, too high in 8, which misses, and is no better than guessing one value for all (rev-vdW-DF2 was 4.0 decades off, too high in 8, and misses). About half of those references are our estimates from the dose that saturates a face, whereas the calculation is for its best site. The 12 chances that H₂ or CH₄ reacts at a collision with a metal were 1.6 decades off, too high in 12, which passes (rev-vdW-DF2 was 1.0 decades off, too high in 10, and passes). The 43 full layers' densities were 27% off, which misses. On metals the outcome was right for 42 of 43 molecules that react on heating, and 18 of 27 that leave whole, which misses. Another 5 of its slowest cases hadn't ended. No rate was checked for a precursor of Mo, Ru or Hf, on a native oxide, or for any precursor on a layer. The SiO₂ slab isn't in its lowest form. The values here count from the slab as it was prepared, unless they say otherwise.", "definitions": "Energies are electronic ones, in eV, with no zero-point term. A binding energy, a top and a reaction energy count from the surface and the molecule apart, and are negative where they lie lower. A reaction's top is its highest saddle, or what stands in for one, and its products may lie higher still. Its barrier is that top above the whole molecule's bound state, as it's given. No barrier was searched between that state and the gas or a path's start, so the desorption barrier is taken as the binding's size. A reaction's values are those of the site where its path was followed, and its product may lie lower at another. A table of the fastest reaction's rates takes each method's own fastest at each temperature. But on a layer each reaction's way in from the gas was followed too, and gives the top where it's the harder step. A layer's loss counts from the intact layer, with any co-reactant apart. It's that of one of the better-held molecules, so a weaker one may go sooner, and the last ones later. A method that has no value for it is given r²SCAN+rVV10's in the fates. Those and the uptakes are a freshly dosed layer's, before any co-reactant. A star marks what is bound to the surface, and ·H a molecule or ligand that has taken up a hydrogen.", "rates": {"about": "Rates are by transition-state theory, from each named method's energies on r²SCAN+rVV10's structures, with a value for each temperature. The spread is the range of the methods' logarithms. rev-vdW-DF2 and optB88-vdW are close kin, so their agreement shows little. Gases are ideal, with their translation, rigid rotation, symmetry number and spin. Calculated vibrations are r²SCAN+rVV10's harmonic ones, of the whole molecule and of the surface's light atoms that it engages. A small imaginary one counts as real, and any under 50 cm⁻¹ is raised to that. Estimated vibrations come from a rule of ours, which turns a gas's rigid motions into soft vibrations and is fitted to calculated ones, so their prefactors are only typical ones. On 919 calculated states, most of them outside that fit, it misses the free energy's thermal part by 12% on average (about 13-fold in a rate at 280 °C), and by far more with bulky ligands, so it's shifted to match a like calculated state where there is one. For a bulky precursor that is bonded or reacting on an insulator's layer, that shift instead comes from fits of ours to how tightly its structure is held, made on about 4,000 calculated states. With each face left out in turn, they miss those states' thermal part by 5% on average (about threefold in a rate at 250 °C). They're less sure in the most crowded states, and at a top that is no saddle. On a conductor's layer the same fits are used, and are less sure, since they were made on insulators. They're corrected there by half of their mean miss on the clean face, for that precursor or else for others. Every site is taken to cover 0.2 nm², to match the calculated one, to ignore its neighbours and to trap each molecule that strikes it while it's empty. Desorption follows from that by detailed balance. “At once” marks a constant over kT/h, about 10¹³ s⁻¹, where this theory fails and no spread is given. A reaction's rate is how fast an unreacted site is converted for good, if that were its only reaction. A product can fall back until its by-product leaves, or until a further step uses it up, which is assumed to take a second. Only the time that a site spends unreacted is counted, so a rate can exceed that step's. A layer's group that leaves as a molecule counts as lost only once it's in the gas. An H atom that splits off an arriving molecule on a metal is assumed not to return. The rate includes the wait for a molecule, so it can't exceed the collisions, and methods that all reach that limit may still differ on the barrier. Tunnelling, other conformers and a weakly bound molecule's free gliding are left out, so the spread isn't the whole error. These are single steps on an ideal face, and not rates of growth.", "celsius": [150, 250, 350], "pressures_Pa": {"precursor": 10, "inhibitor": 100, "co-reactant": 100}}, "surfaces": {"TiN(100)": {"is": "bare TiN(100)", "work_function_eV": {"r²SCAN+rVV10": 2.79}}, "SiO₂": {"is": "amorphous SiO₂ with 4.1 OH per nm²", "note": "This is one patch of 1.5 nm² of one glass, whose sites differ from each other and from other patches'. It has strained small rings, and hollows about 5 Å deep.", "slab's_band_edges_from_the_vacuum_eV": {"r²SCAN+rVV10": {"highest_filled": -8.15, "lowest_empty": -1.93}, "HSE06-D3(BJ)": {"highest_filled": -9.09, "lowest_empty": -1.75}}}}, "precursor_on_the_clean_surfaces": {"TiN(100)": {"cell": "1.16 nm², 104 atoms before the gas, 3×3 k-points and 510 eV", "doubts": ["Some of these results are doubtful; see the notes after them."], "whole_molecule": {"held_by": "1 bond between its Mo and the face's N, 1 bond between its C and the face's Ti and 2 bonds between its H and the face's Ti", "shortest_distances_Å": {"its Mo to the face's N": 2.15, "its C to the face's Ti": 2.34, "its H to the face's Ti": 1.98}, "its_most_stretched_bond": "Mo–C, by 103%", "bader_charge_of_the_bound_molecule_e": -0.88, "binding_energy_eV": {"r²SCAN+rVV10": -2.17, "rev-vdW-DF2": -1.79, "optB88-vdW": -2.03, "spread": "0.38 eV (18%)"}, "vibrations": "calculated"}, "fastest_reaction_by_r²SCAN+rVV10_at_250_C": {"equation": "MoCp₂H₂ → MoH₂(C₅H₅)* + C₅H₅*", "doubts": ["Some of these results are doubtful; see the notes after them."], "sort": "scission of its Mo–C₅H₅ bond", "lengths_at_its_top_Å": {"Mo–C, parting": 5.2}, "bader_charge_of_the_gas's_atoms_at_its_end_e": -0.97, "barrier_eV": {"r²SCAN+rVV10": 0.09, "rev-vdW-DF2": 0.12, "optB88-vdW": 0.07, "spread": "0.05 eV"}, "reaction_energy_eV": {"r²SCAN+rVV10": -2.32, "rev-vdW-DF2": -1.91, "optB88-vdW": -2.2, "spread": "0.41 eV (18%)"}, "vibrations": "calculated", "log10_prefactor_per_second_at_250_C": 13.2, "notes_on_the_results": {"doubts": ["By r²SCAN+rVV10 at 250 °C its product mostly falls back, so its rate rests on the assumed further step, and would be higher if that is quicker.", "One of its bonds parts where no saddle was located, so its saddle is that of another stage.", "On its path the molecule comes near its periodic image, so the values include that contact."]}}, "log10_rate_of_the_fastest_reaction_per_site_per_second": {"r²SCAN+rVV10": [2.0, 1.8, 1.6], "rev-vdW-DF2": [1.6, 1.4, 1.2], "optB88-vdW": [2.2, 1.9, 1.7], "spread": [0.6, 0.5, 0.5]}, "other_reactions": [{"equation": "MoCp₂H₂ → C₁₀H₁₁Mo* + H*, by C–H scission, with the H going to the face's N", "doubts": ["Some of these results are doubtful; see the notes after them."], "r²SCAN+rVV10": {"reaction_energy_eV": -1.12}, "notes_on_the_results": {"doubts": ["At 250 °C its product mostly falls back.", "On its path the molecule comes near its periodic image, so the values include that contact."]}}], "notes_on_the_results": {"doubts": ["The bound molecule comes within 2.2 Å of its periodic image, so its energy includes that contact.", "The bound molecule has a bond far longer than in the gas (Mo–C, by 103%), so it's only loosely called whole. Its binding, and the barriers that count from it, are those of a molecule that has already opened or partly come apart."]}}, "SiO₂": {"cell": "1.45 nm², 101 atoms before the gas, 1×1 k-points and 540 eV", "whole_molecule": {"held_by": "3 dihydrogen bonds between its H and the face's H", "shortest_distances_Å": {"its H to the face's H": 1.71}, "bader_charge_of_the_bound_molecule_e": 0.11, "binding_energy_eV": {"r²SCAN+rVV10": -1.25, "rev-vdW-DF2": -1.16, "optB88-vdW": -1.42, "HSE06-D3(BJ)": -1.36, "ωB97M-V": -1.31, "spread": "0.26 eV (21%)"}, "vibrations": "calculated", "desorption": {"log10_prefactor_per_second_at_250_C": 17.3, "log10_rate_constant_per_second": {"r²SCAN+rVV10": [3.9, 6.5, 8.2], "rev-vdW-DF2": [5.0, 7.4, 9.0], "optB88-vdW": [1.9, 4.9, 6.9], "HSE06-D3(BJ)": [2.5, 5.4, 7.3], "ωB97M-V": [3.2, 5.9, 7.7], "spread": [3.1, 2.5, 2.1]}}}, "fastest_reaction_by_r²SCAN+rVV10_at_250_C": {"equation": "O–H* + MoCp₂H₂ → O–MoH(C₅H₅)₂* + H₂", "doubts": ["Some of these results are doubtful; see the notes after them."], "sort": "exchange of its H with the face's O–H", "lengths_at_its_top_Å": {"O–H, parting": 2.14, "Mo–H, parting": 2.48, "H–H, forming": 0.76, "Mo–O, forming": 2.92}, "barrier_eV": {"r²SCAN+rVV10": 1.46, "rev-vdW-DF2": 1.37, "optB88-vdW": 1.24, "HSE06-D3(BJ)": 1.62, "ωB97M-V": 1.51, "spread": "0.38 eV (26%)"}, "reaction_energy_with_the_by_product_in_the_gas_eV": {"r²SCAN+rVV10": -0.87, "rev-vdW-DF2": -0.86, "optB88-vdW": -1.23, "HSE06-D3(BJ)": -0.81, "ωB97M-V": -0.92, "spread": "0.42 eV (48%)"}, "desorption_barrier_of_the_by_product_eV": {"r²SCAN+rVV10": 0.06, "rev-vdW-DF2": 0.06, "optB88-vdW": 0.08, "HSE06-D3(BJ)": 0.08, "ωB97M-V": 0.08, "spread": "0.02 eV"}, "vibrations": "calculated", "log10_prefactor_per_second_at_250_C": 13.0, "notes_on_the_results": {"doubts": ["Bonds changed as its surface was relaxed, so that may differ from its description."]}}, "log10_rate_of_the_fastest_reaction_per_site_per_second": {"r²SCAN+rVV10": [-3.8, -2.7, -2.3], "rev-vdW-DF2": [-3.3, -2.7, -2.3], "optB88-vdW": [-1.0, 0.9, 0.8], "HSE06-D3(BJ)": [-5.5, -3.2, -2.7], "ωB97M-V": [-4.3, -2.7, -2.3], "spread": [4.5, 4.1, 3.5]}, "other_reactions": [{"equation": "O–H* + MoCp₂H₂ → O–MoH₂(C₅H₅)* + CpH", "r²SCAN+rVV10": {"reaction_energy_with_the_by_product_in_the_gas_eV": 1.22}}]}}, "inhibitor_on_the_clean_surfaces": {"TiN(100)": {"cell": "1.16 nm², 104 atoms before the gas, 3×3 k-points and 510 eV", "whole_molecule": {"held_by": "2 bonds between its N and the face's Ti", "shortest_distances_Å": {"its N to the face's Ti": 2.5}, "its_most_stretched_bond": "Si–N, by 4%", "bader_charge_of_the_bound_molecule_e": -0.07, "binding_energy_eV": {"r²SCAN+rVV10": -1.43, "rev-vdW-DF2": -1.17, "optB88-vdW": -1.4, "spread": "0.26 eV (18%)"}, "vibrations": "calculated", "desorption": {"log10_prefactor_per_second_at_250_C": 20.5, "log10_rate_constant_per_second": {"r²SCAN+rVV10": [4.8, 7.8, 9.8], "rev-vdW-DF2": [7.9, 10.3, 11.9], "optB88-vdW": [5.2, 8.2, 10.1], "spread": [3.1, 2.5, 2.1]}}}, "fastest_reaction_by_r²SCAN+rVV10_at_250_C": {"equation": "SiMe₂(NMe₂)₂ → SiMe₂(NMe₂)* + NMe₂*", "doubts": ["Some of these results are doubtful; see the notes after them."], "sort": "scission of its Si–NMe₂ bond", "lengths_at_its_top_Å": {"Si–N, parting": 2.28}, "bader_charge_of_the_gas's_atoms_at_its_end_e": 0.17, "barrier_eV": {"r²SCAN+rVV10": 0.98, "rev-vdW-DF2": 0.99, "optB88-vdW": 1.02, "spread": "0.04 eV (4%)"}, "top_eV": {"r²SCAN+rVV10": -0.45, "rev-vdW-DF2": -0.18, "optB88-vdW": -0.37, "spread": "0.27 eV (60%)"}, "reaction_energy_eV": {"r²SCAN+rVV10": -1.52, "rev-vdW-DF2": -1.19, "optB88-vdW": -1.42, "spread": "0.33 eV (22%)"}, "vibrations": "calculated", "log10_prefactor_per_second_at_250_C": 11.1, "notes_on_the_results": {"doubts": ["Its reaction energy is that of a lower form of the product, to which no way was calculated."]}}, "log10_rate_of_the_fastest_reaction_per_site_per_second": {"r²SCAN+rVV10": [-0.4, -0.8, -2.6], "rev-vdW-DF2": [-2.9, -3.6, -5.2], "optB88-vdW": [-1.0, -1.6, -3.3], "spread": [2.5, 2.8, 2.6]}, "other_reactions": [{"equation": "SiMe₂(NMe₂)₂ → C₆H₁₇N₂Si* + H*, by C–H scission, with the H going to the face's N", "r²SCAN+rVV10": {"reaction_energy_eV": -0.26}, "notes_on_the_results": {"doubts": ["At 250 °C its product mostly falls back."]}}, {"equation": "SiMe₂(NMe₂)₂ → C₆H₁₇N₂Si* + H*, by C–H scission, on the face's metal atoms", "r²SCAN+rVV10": {"top_eV": 0.14, "reaction_energy_eV": -1.25}}]}, "SiO₂": {"cell": "1.45 nm², 101 atoms before the gas, 1×1 k-points and 540 eV", "whole_molecule": {"held_by": "2 hydrogen bonds between its N and the face's H", "shortest_distances_Å": {"its N to the face's H": 1.6}, "bader_charge_of_the_bound_molecule_e": 0.17, "binding_energy_eV": {"r²SCAN+rVV10": -1.3, "rev-vdW-DF2": -1.23, "optB88-vdW": -1.45, "HSE06-D3(BJ)": -1.28, "ωB97M-V": -1.21, "spread": "0.24 eV (18%)"}, "vibrations": "calculated", "desorption": {"log10_prefactor_per_second_at_250_C": 20.2, "log10_rate_constant_per_second": {"r²SCAN+rVV10": [5.7, 8.5, 10.3], "rev-vdW-DF2": [6.5, 9.1, 10.9], "optB88-vdW": [3.9, 7.0, 9.1], "HSE06-D3(BJ)": [5.9, 8.6, 10.4], "ωB97M-V": [6.7, 9.3, 11.0], "spread": [2.8, 2.3, 1.9]}}}, "fastest_reaction_by_r²SCAN+rVV10_at_250_C": {"equation": "O–H* + SiMe₂(NMe₂)₂ → O–SiMe₂(NMe₂)* + HNMe₂", "sort": "exchange of its NMe₂ with the face's O–H", "lengths_at_its_top_Å": {"O–H, parting": 1.95, "H–N, forming": 1.02, "Si–O, forming": 2.2}, "barrier_eV": {"r²SCAN+rVV10": 0.5, "rev-vdW-DF2": 0.55, "optB88-vdW": 0.45, "HSE06-D3(BJ)": 0.6, "ωB97M-V": 0.35, "spread": "0.25 eV (50%)"}, "top_eV": {"r²SCAN+rVV10": -0.8, "rev-vdW-DF2": -0.68, "optB88-vdW": -0.99, "HSE06-D3(BJ)": -0.69, "ωB97M-V": -0.86, "spread": "0.31 eV (39%)"}, "desorption_barrier_of_the_by_product_eV": {"r²SCAN+rVV10": 0.41, "rev-vdW-DF2": 0.37, "optB88-vdW": 0.54, "HSE06-D3(BJ)": 0.41, "ωB97M-V": 0.45, "spread": "0.17 eV (41%)"}, "vibrations": "calculated", "log10_prefactor_per_second_at_250_C": 11.3}, "log10_rate_of_the_fastest_reaction_per_site_per_second": {"r²SCAN+rVV10": [3.6, 2.3, 1.4], "rev-vdW-DF2": [2.3, 1.2, 0.4], "optB88-vdW": [4.6, 4.1, 2.9], "HSE06-D3(BJ)": [2.3, 1.2, 0.4], "ωB97M-V": [4.4, 2.9, 1.8], "spread": [2.3, 2.9, 2.5]}}}, "inhibitor_layers": {"TiN(100)": {"form": "a layer of SiC₄H₁₂N and C₂H₆N from SiMe₂(NMe₂)₂, held by Si–N and N–Ti bonds (SiMe₂(NMe₂)₂ → SiC₄H₁₂N* + C₂H₆N*)", "molecules_in_the_cell": 2, "molecules_per_nm2": 1.1, "height_Å": 4.0, "bonds_to_the_face_of_its_largest_fragment": {"Si–N": {"for_each_molecule": 1.0, "mean_Å": 1.73}, "N–Ti": {"for_each_molecule": 1.0, "mean_Å": 2.36}}, "share_of_the_face_hidden_from_above": 0.72, "widest_opening_from_above_Å": 2.9, "widest_opening_with_one_missing_Å": 9.0, "energy_of_adding_the_first_eV": {"r²SCAN+rVV10": -1.53, "rev-vdW-DF2": -1.19, "optB88-vdW": -1.41, "spread": "0.34 eV (22%)"}, "loss_by_heat": {"equation": "C₄H₁₂NSi* → CH₃* + C₃H₉NSi*", "doubts": ["Only the scission of one of each molecule's Si–C bonds was searched. Its other bonds may part far sooner.", "Some of these results are doubtful; see the notes after them."], "top_eV": {"r²SCAN+rVV10": 1.71, "rev-vdW-DF2": 1.73, "optB88-vdW": 1.75, "spread": "0.04 eV (2%)"}, "reaction_energy_eV": {"r²SCAN+rVV10": 1.44, "rev-vdW-DF2": 1.49, "optB88-vdW": 1.44, "spread": "0.05 eV (3%)"}, "vibrations": "calculated and estimated", "log10_rate_of_crossing_its_top_per_molecule_per_second": {"r²SCAN+rVV10": [-7.1, -3.3, -0.7], "rev-vdW-DF2": [-7.4, -3.5, -0.9], "optB88-vdW": [-7.6, -3.6, -1.0], "spread": [0.5, 0.3, 0.3]}, "notes_on_the_results": {"doubts": ["By r²SCAN+rVV10 at 250 °C its product mostly falls back, so its rate of crossing is an upper limit on its decomposing by this path.", "In C₄H₁₂NSi* → CH₃* + C₃H₉NSi* nothing was followed to the gas. Its products lie where the path ended, which may be far above their lowest places. So the molecule may decompose nearly as fast as it crosses that top."]}}, "loss_by_H₂": {"equation": "C₄H₁₂NSi* + H₂ → C₄H₁₃NSi + H*", "top_eV": {"r²SCAN+rVV10": 2.3, "rev-vdW-DF2": 2.22, "optB88-vdW": 2.23, "spread": "0.08 eV (3%)"}, "reaction_energy_with_the_by_product_in_the_gas_eV": {"r²SCAN+rVV10": 2.09, "rev-vdW-DF2": 1.86, "optB88-vdW": 2.05, "spread": "0.23 eV (11%)"}, "vibrations": "calculated", "log10_rate_per_molecule_per_second": {"r²SCAN+rVV10": [-24.6, -19.1, -15.4], "rev-vdW-DF2": [-23.7, -18.4, -14.8], "optB88-vdW": [-23.7, -18.4, -14.8], "spread": [0.9, 0.7, 0.6]}, "notes_on_the_results": {"doubts": ["Bonds other than its own changed too, and the energies include that."]}}}, "SiO₂": {"form": "a layer of SiC₄H₁₂N from SiMe₂(NMe₂)₂, held by Si–O bonds, in place of some of the face's H (SiMe₂(NMe₂)₂ + H* → SiC₄H₁₂N* + C₂H₇N)", "molecules_in_the_cell": 3, "molecules_per_nm2": 2.1, "height_Å": 3.8, "bonds_to_the_face": {"Si–O": {"for_each_molecule": 1.0, "mean_Å": 1.68}}, "share_of_the_face_hidden_from_above": 0.74, "widest_opening_from_above_Å": 4.0, "widest_opening_with_one_missing_Å": 6.1, "face's_protons_left_in_the_cell": {"O–H": 3}, "energy_of_adding_the_first_eV": {"r²SCAN+rVV10": -1.47, "rev-vdW-DF2": -1.4, "optB88-vdW": -1.56, "HSE06-D3(BJ)": -1.49, "ωB97M-V": -1.41, "spread": "0.16 eV (11%)"}, "loss_by_heat": {"equation": "C₄H₁₂NOSi* + H* → C₄H₁₃NOSi", "doubts": ["Some of these results are doubtful; see the notes after them."], "top_eV": {"r²SCAN+rVV10": 2.06, "rev-vdW-DF2": 1.89, "optB88-vdW": 1.96, "HSE06-D3(BJ)": 2.03, "ωB97M-V": 2.03, "spread": "0.17 eV (8%)"}, "reaction_energy_with_the_by_product_in_the_gas_eV": {"r²SCAN+rVV10": 2.52, "rev-vdW-DF2": 2.26, "optB88-vdW": 2.59, "HSE06-D3(BJ)": 2.54, "ωB97M-V": 2.56, "spread": "0.33 eV (13%)"}, "vibrations": "calculated", "log10_rate_per_molecule_per_second": {"r²SCAN+rVV10": [-11.2, -6.6, -3.4], "rev-vdW-DF2": [-9.2, -4.9, -2.0], "optB88-vdW": [-10.5, -5.7, -2.6], "HSE06-D3(BJ)": [-10.9, -6.3, -3.2], "ωB97M-V": [-10.9, -6.3, -3.2], "spread": [2.0, 1.7, 1.4]}, "notes_on_the_results": {"doubts": ["Another proposed path, which might be lower, came to nothing in DFT.", "A path with a saddle 0.22 eV lower was passed over, for its poorer product or its other stages.", "The layer is crowded, in that its weakest molecule gains 0.5 eV less than a lone one in r²SCAN+rVV10. Any one molecule's loss can relieve that, so a fast loss may only thin the layer."]}}, "loss_by_H₂": {"equation": "C₄H₁₂NSi* + H₂ → C₄H₁₃NSi + H*", "doubts": ["Some of these results are doubtful; see the notes after them."], "top_eV": {"r²SCAN+rVV10": 2.58, "rev-vdW-DF2": 2.46, "optB88-vdW": 2.59, "HSE06-D3(BJ)": 2.54, "ωB97M-V": 2.76, "spread": "0.30 eV (12%)"}, "reaction_energy_with_the_by_product_in_the_gas_eV": {"r²SCAN+rVV10": 1.38, "rev-vdW-DF2": 1.21, "optB88-vdW": 1.52, "HSE06-D3(BJ)": 1.34, "ωB97M-V": 1.49, "spread": "0.31 eV (22%)"}, "vibrations": "calculated", "log10_rate_per_molecule_per_second": {"r²SCAN+rVV10": [-27.7, -21.8, -17.7], "rev-vdW-DF2": [-26.4, -20.7, -16.8], "optB88-vdW": [-27.9, -21.9, -17.8], "HSE06-D3(BJ)": [-27.3, -21.4, -17.4], "ωB97M-V": [-30.0, -23.6, -19.2], "spread": [3.6, 2.9, 2.4]}, "notes_on_the_results": {"doubts": ["The layer is crowded, in that its weakest molecule gains 0.5 eV less than a lone one in r²SCAN+rVV10. Any one molecule's loss can relieve that, so a fast loss may only thin the layer."]}}}}, "precursor_on_a_full_layer": {"TiN(100)": {"note": "These take the layer as given, though r²SCAN+rVV10 doesn't show it to stay at 350 °C.", "cell": "1.78 nm², with 214 atoms in the slab and its layer, 2×2 k-points and a cutoff of 510 eV", "not_searched": ["The clean face's reaction MoCp₂H₂ → C₁₀H₁₁Mo* + H*, by C–H scission, with the H going to the face's N wasn't searched here."], "whole_molecule": {"held_by": "no bond or hydrogen bond, going by distances", "shortest_distances_Å": {"its H to the face's Ti": 3.18}, "height_of_its_Mo_above_the_undisturbed_layer's_highest_heavy_atom_Å": 2.7, "bader_charge_of_the_bound_molecule_e": -0.02, "binding_energy_eV": {"r²SCAN+rVV10": -0.71, "rev-vdW-DF2": -0.59, "optB88-vdW": -0.81, "spread": "0.22 eV (31%)"}, "vibrations": "estimated", "desorption": {"log10_prefactor_per_second_at_250_C": 17.0, "log10_rate_constant_per_second": {"r²SCAN+rVV10": [9.9, 11.3, 12.2], "rev-vdW-DF2": [11.3, 12.4, "at once"], "optB88-vdW": [8.7, 10.3, 11.3], "spread": [2.6, 2.1, null]}}}, "fastest_reaction_by_r²SCAN+rVV10_at_250_C": {"equation": "MoCp₂H₂ → MoH₂(C₅H₅)* + C₅H₅*", "sort": "scission of its Mo–C₅H₅ bond", "lengths_at_its_top_Å": {"Mo–C, parting": 4.39}, "barrier_eV": {"r²SCAN+rVV10": 2.08, "rev-vdW-DF2": 2.57, "optB88-vdW": 2.34, "spread": "0.49 eV (24%)"}, "top_eV": {"r²SCAN+rVV10": 1.37, "rev-vdW-DF2": 1.98, "optB88-vdW": 1.52, "spread": "0.61 eV (45%)"}, "reaction_energy_eV": {"r²SCAN+rVV10": -0.27, "rev-vdW-DF2": 0.22, "optB88-vdW": -0.11, "spread": "0.49 eV (181%)"}, "vibrations": "estimated", "log10_prefactor_per_second_at_250_C": 12.9}, "log10_rate_of_the_fastest_reaction_per_site_per_second": {"r²SCAN+rVV10": [-16.7, -13.5, -12.4], "rev-vdW-DF2": [-24.0, -19.4, -16.6], "optB88-vdW": [-18.5, -15.0, -13.8], "spread": [7.3, 5.9, 4.2]}}, "SiO₂": {"cell": "1.45 nm², with 152 atoms in the slab and its layer, 1×1 k-points and a cutoff of 540 eV", "not_searched": ["The clean face's reaction O–H* + MoCp₂H₂ → O–MoH₂(C₅H₅)* + CpH wasn't searched here."], "whole_molecule": {"held_by": "no bond or hydrogen bond, going by distances", "shortest_distances_Å": {"its C to an inhibitor's H": 2.49}, "height_of_its_Mo_above_the_undisturbed_layer's_highest_heavy_atom_Å": 1.0, "bader_charge_of_the_bound_molecule_e": 0.0, "binding_energy_eV": {"r²SCAN+rVV10": -0.79, "rev-vdW-DF2": -0.77, "optB88-vdW": -1.09, "HSE06-D3(BJ)": -0.88, "ωB97M-V": -0.9, "spread": "0.32 eV (41%)"}, "vibrations": "estimated", "desorption": {"log10_prefactor_per_second_at_250_C": 17.0, "log10_rate_constant_per_second": {"r²SCAN+rVV10": [8.9, 10.5, 11.5], "rev-vdW-DF2": [9.2, 10.8, 11.7], "optB88-vdW": [5.4, 7.6, 9.1], "HSE06-D3(BJ)": [7.9, 9.7, 10.8], "ωB97M-V": [7.6, 9.4, 10.6], "spread": [3.8, 3.2, 2.6]}}}, "log10_rate_of_the_fastest_reaction_per_site_per_second": {"r²SCAN+rVV10": [-27.7, -22.6, -19.1], "rev-vdW-DF2": [-28.3, -23.1, -19.5], "optB88-vdW": [-23.2, -18.9, -16.1], "HSE06-D3(BJ)": [-28.9, -23.6, -19.9], "ωB97M-V": [-27.9, -22.8, -19.3], "spread": [5.7, 4.7, 3.8]}}}, "precursor_on_a_layer_with_one_molecule_missing": {"TiN(100)": {"note": "These take the layer as given, though r²SCAN+rVV10 doesn't show it to stay at 350 °C.", "cell": "1.78 nm², with 187 atoms in the slab and its layer, 2×2 k-points and a cutoff of 510 eV", "not_searched": ["No further reaction was searched, since in the learned potential the precursor reacts freely with the face itself."], "whole_molecule": {"held_by": "bonding of its Mo to the face's N, bonding of its C to the face's Ti and bonding of its H to the face's Ti", "shortest_distances_Å": {"its H to the face's Ti": 1.97, "its C to the face's Ti": 2.39, "its Mo to the face's N": 2.16}, "height_of_its_Mo_above_the_undisturbed_layer's_highest_heavy_atom_Å": -0.8, "bader_charge_of_the_bound_molecule_e": -0.94, "binding_energy_eV": {"r²SCAN+rVV10": -2.07, "rev-vdW-DF2": -1.69, "optB88-vdW": -1.97, "spread": "0.38 eV (18%)"}, "vibrations": "estimated", "desorption": {"log10_prefactor_per_second_at_250_C": 17.4, "log10_rate_constant_per_second": {"r²SCAN+rVV10": [-6.5, -1.9, 1.2], "rev-vdW-DF2": [-2.1, 1.7, 4.2], "optB88-vdW": [-5.3, -1.0, 2.0], "spread": [4.4, 3.6, 3.0]}}}, "fastest_reaction_by_r²SCAN+rVV10_at_250_C": {"equation": "MoCp₂H₂ → MoH₂(C₅H₅)* + C₅H₅*", "doubts": ["Some of these results are doubtful; see the notes after them."], "sort": "scission of its Mo–C₅H₅ bond", "lengths_at_its_top_Å": {"Mo–C, parting": 2.26}, "reaction_energy_eV": {"r²SCAN+rVV10": -2.32, "rev-vdW-DF2": -1.92, "optB88-vdW": -2.26, "spread": "0.40 eV (17%)"}, "vibrations": "estimated", "log10_prefactor_per_second_at_250_C": 14.1, "notes_on_the_results": {"doubts": ["Its saddle wasn't followed down to the reactants and the products.", "The single point of the reaction's top lies 0.09 eV below the run that made its structure, so the two are probably in different electronic states."]}}}, "SiO₂": {"cell": "1.45 nm², with 135 atoms in the slab and its layer, 1×1 k-points and a cutoff of 540 eV", "not_searched": ["The clean face's reaction O–H* + MoCp₂H₂ → O–MoH₂(C₅H₅)* + CpH wasn't searched here."], "whole_molecule": {"held_by": "no bond or hydrogen bond, going by distances", "shortest_distances_Å": {"its H to the face's O": 2.3}, "height_of_its_Mo_above_the_undisturbed_layer's_highest_heavy_atom_Å": 0.0, "bader_charge_of_the_bound_molecule_e": 0.0, "binding_energy_eV": {"r²SCAN+rVV10": -0.74, "rev-vdW-DF2": -0.68, "optB88-vdW": -1.02, "HSE06-D3(BJ)": -0.87, "ωB97M-V": -0.88, "spread": "0.34 eV (46%)"}, "vibrations": "estimated", "desorption": {"log10_prefactor_per_second_at_250_C": 17.0, "log10_rate_constant_per_second": {"r²SCAN+rVV10": [9.5, 11.0, 11.9], "rev-vdW-DF2": [10.2, 11.6, 12.4], "optB88-vdW": [6.2, 8.3, 9.7], "HSE06-D3(BJ)": [7.9, 9.7, 10.9], "ωB97M-V": [7.9, 9.7, 10.8], "spread": [4.0, 3.3, 2.7]}}}, "fastest_reaction_by_r²SCAN+rVV10_at_250_C": {"equation": "O–H* + MoCp₂H₂ → O–MoH(C₅H₅)₂* + H₂", "doubts": ["Some of these results are doubtful; see the notes after them."], "sort": "exchange of its H with the face's O–H", "lengths_at_its_top_Å": {"O–H, parting": 0.98, "Mo–H, parting": 1.72, "H–H, forming": 1.68, "Mo–O, forming": 2.3}, "reaction_energy_with_the_by_product_in_the_gas_eV": {"r²SCAN+rVV10": -0.12, "rev-vdW-DF2": -0.08, "optB88-vdW": -0.48, "HSE06-D3(BJ)": -0.09, "ωB97M-V": -0.27, "spread": "0.40 eV (333%)"}, "desorption_barrier_of_the_by_product_eV": {"r²SCAN+rVV10": 0.08, "rev-vdW-DF2": 0.09, "optB88-vdW": 0.13, "HSE06-D3(BJ)": 0.1, "ωB97M-V": 0.09, "spread": "0.05 eV"}, "vibrations": "estimated", "log10_prefactor_per_second_at_250_C": 12.4, "notes_on_the_results": {"doubts": ["The search met a form of the layer that lies 0.30 eV below the one that it was given, and its energies count from that.", "Other bonds changed too, or an inhibitor was pushed up, and the energies include that."]}}, "other_reactions": [{"equation": "O–[C₄H₁₂NSi]* + MoCp₂H₂ → O–MoH(C₅H₅)₂* + [C₄H₁₂NSi]H, where the inhibitor's group is in square brackets", "doubts": ["Some of these results are doubtful; see the notes after them."], "r²SCAN+rVV10": {"reaction_energy_with_the_by_product_in_the_gas_eV": 1.41}, "notes_on_the_results": {"doubts": ["Its saddle wasn't followed down to the reactants and the products.", "The search met a form of the layer that lies 0.30 eV below the one that it was given, and its energies count from that."]}}], "notes_on_the_results": {"doubts": ["The search met a form of the layer that lies 0.30 eV below the one that it was given, and its energies count from that."]}}}, "comparison": {"about": "These are calculated steps on ideal slabs, and no forecast of whether or where a film grows, even where the methods agree. A rule that we built on such steps called 22 of 50 published cases of selective deposition rightly (44%), where always saying “no selectivity” gets 25. What follows comes from the same states as the rates above. The precursor's uptake is how often an empty site gains it for at least a second. Where the bound molecule stays that long, every collision is assumed to count, less any that a calculated saddle before that state turns back. Otherwise it's the collisions times the chance of its likeliest reaction that leaves its central atom there. It has a range where a product can fall back or carry that atom off, or where the whole molecule, if it ignored its neighbours, would fill most sites but leaves within a second, as the further step that uses that state up takes a second or no time. Where r²SCAN+rVV10 has a by-product leave within that second, its calculated exit is the further step, and gives no range. By our own criterion the inhibitor stays where a lone molecule takes the layer's form within 100 s at 100 Pa, and then can't return to the gas within a second. A form that loses an H to a metal, or an acidic one to a bare metallic nitride's N or a metal's adsorbed O (whose hop to the metal is assumed), stays instead unless it's over 0.2 eV uphill in free energy, with that H adsorbed or gone as H₂ at 0.1 Pa, and always where we lack the H's energy. The layer is then taken to be complete, unless heat removes one of its molecules, or takes one over the top of a scission on a metal (other than a β hydrogen's), within a second, which may only thin it, and the precursor then has no rate. Nor has it where a form that wouldn't last crosses such a top, or loses one of two fragments other than H, sooner than it returns to the gas. Otherwise, where no form stays the surface is taken to be clean, though a few molecules may still break there, and where only another form does, whose layer wasn't calculated, the precursor has no rate. A layer is full by our own cut-off on what a further molecule gains, and a missing molecule's site is as it was before the inhibitor came. Further bonds, cross-links and reactions of a molecule's leftover ligands are left out, and only a few sorts of loss were searched. A form that has given off a by-product is assumed not to return, though on a hydroxylated oxide it might, by taking a neighbouring OH's proton.", "the_inhibitor's_fate": {"TiN(100)": {"note": "These leave out a possible way of decomposing, which wasn't searched.", "r²SCAN+rVV10": ["stays", "stays", "doesn't stay"], "rev-vdW-DF2": ["reacts too slowly to stay", "doesn't stay", "doesn't stay"], "optB88-vdW": ["stays", "stays", "doesn't stay"]}, "SiO₂": {"r²SCAN+rVV10": ["stays", "stays", "stays"], "rev-vdW-DF2": ["stays", "stays", "stays"], "optB88-vdW": ["stays", "stays", "stays"], "HSE06-D3(BJ)": ["stays", "stays", "stays"], "ωB97M-V": ["stays", "stays", "stays"]}}, "log10_of_the_precursor's_uptake_on_TiN(100)_over_that_on_SiO₂": {"without the inhibitor": {"r²SCAN+rVV10": ["0.0 to 7.5", 6.9, 6.4], "rev-vdW-DF2": ["4.5 to 7.5", 6.8, "4.3 to 6.5"], "optB88-vdW": ["0.0 to 2.9", 3.2, 3.1], "spread": [4.6, 3.7, 3.4]}}, "at_250_C": {"the inhibitor": "By r²SCAN+rVV10, on TiN(100) the inhibitor stays, and on SiO₂ it stays. On TiN(100) the layer may decompose far sooner than calculated, by a scission that wasn't searched. On TiN(100) each of its molecules keeps a reactive group on its Si, whose further reactions are left out. On SiO₂ one more molecule would still lower the free energy, by up to 0.5 eV, so a real layer may be denser, and may block better. On SiO₂ each of its molecules keeps a reactive group on its Si, whose further reactions are left out. By rev-vdW-DF2, on TiN(100) it doesn't stay.", "without the inhibitor": "By r²SCAN+rVV10, on TiN(100) the precursor binds by 2.2 eV and stays, and is assumed to be taken up at every collision, which is an upper limit, as any barrier on its way in is left out. On TiN(100) its bound state already has a bond far longer than in the gas, and so is partly reacted. On SiO₂ the precursor is taken up by reacting (O–H* + MoCp₂H₂ → O–MoH(C₅H₅)₂* + H₂), at about 10^-3 s⁻¹. Its calculated uptake is at least tenfold faster on TiN(100) by all 3 methods. It's over 1 s⁻¹ on both by optB88-vdW."}}, "run_times": {"about": "Measured hours of all the calculations that this pair draws on, most of which other records share. A card is a GPU.", "programs": ["dft", "dft", "PET-MAD-S 1.6.0", "simple-dftd3 1.7"], "r²SCAN+rVV10": {"core_hours": 1854.53, "card_hours": 0.46}, "rev-vdW-DF2": {"core_hours": 136.53}, "optB88-vdW": {"core_hours": 131.95}, "HSE06-D3(BJ)": {"core_hours": 25.54, "card_hours": 0.13}, "ωB97M-V": {"core_hours": 112.95, "card_hours": 0.28}, "searches, and other runs": {"core_hours": 717.14, "card_hours": 0.3}}}